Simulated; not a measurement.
{"formula": "GaAlSb2", "space_group": "I-42d", "property": "a calculation that gave no result", "of": {"calculation": "a search for hops in a learned potential", "settings": {"ion": "Sb", "by": "interstitial"}}, "method": {"name": "a search for hops in a learned potential, for the crystal as relaxed in r²SCAN+rVV10", "program": "UPET 0.3.1, and the DFT code"}, "notes": ["The remaining notes are on the crystal's structure and ground state.", "Without spin–orbit coupling, a narrow gap in r²SCAN+rVV10 of a compound of Sb, Te, Hg or Tl can be too wide as well as too narrow.", "With spin–orbit coupling a gap in r²SCAN+rVV10 is usually too narrow, so it needn't be nearer the real one than the gap without."], "structure": {"cell": {"a": 6.141, "c": 12.228}, "sites": [["Ga", "4a", 0, 0, 0], ["Al", "4b", 0, 0, 0.5], ["Sb", "8d", 0.2476, 0.25, 0.125]], "relaxed_in": "r²SCAN+rVV10", "starting_structure": "a calculated one from the Alexandria database"}, "ground_state": {"method": "r²SCAN+rVV10", "program": "dft", "energy_above_hull_meV_per_atom": 3, "magnetic_order": "none"}, "notes_on_the_results": {"notes": ["No barrier is given for interstitial Sb, since the learned potential PET-MAD lets the extra Sb bond to another, as a neutral atom would and an ion wouldn't, so it may have missed the ion's own hops. So DFT had no sound path to calculate. The search ran in the learned potential PET-MAD, in a supercell of 64 atoms that repeats every 12.3 Å, with the crystal's lattice held. The interstitial and its saddles were then relaxed again in a cell of 320 atoms (22.9 Å), whose energies are given. The potential has no notion of charge. The interstitial can rest in several forms. Form A is a pair of Sb atoms 2.75 Å apart that share one Sb site. Form B, which is 0.15 eV higher, is a pair of Sb atoms 2.74 Å apart that share one Sb site. Form C, which is 0.16 eV higher, is a pair of Sb atoms 2.75 Å apart that share one Sb site. Form D, which is 0.30 eV higher, is at (0.25, 0.26, 0.38), with 2 Al at 2.81 Å and 2 Ga at 2.86 Å. Energies are counted from the interstitial's lowest form. The interstitial's lowest hops are one from form A to form D, in which 2 atoms move together, by 2.36 and 1.49 Å, with its saddle at 0.41 eV; one from form B to form D, in which 2 atoms move together, by 2.34 and 1.43 Å, at 0.43 eV; another from form A to form D, in which 2 atoms move together, by 2.36 and 1.49 Å, at 0.45 eV; one from form C to form D, in which 2 atoms move together, by 2.38 and 1.46 Å, at 0.46 eV; one from form A to form B, of 2.22 Å along ⟨110⟩, at 0.46 eV. Of 40 candidate hops, 31 were followed to a saddle. As the potential relaxes them, without DFT, the hops that it followed to a saddle cross the crystal along a, or along a like direction in a separate row at 0.41 eV. That figure doesn't count as a value. Every barrier, place, length and energy here, but the perfect crystal's, comes from structures that the learned potential relaxed and DFT didn't. In the supercell the potential has 0.44 eV for the saddle that limits its own easiest path, and on the same structures, with no atom moved, a second potential, PET-OMat, has 0.44 eV."]}, "run_times": {"this_calculation": ["The learned potential PET-MAD, relaxations and nudged elastic bands for an interstitial's hops, then single points of the smaller cell in PET-OMat (65 atoms, at least 31 paths, minima and saddles relaxed again with 321 atoms): 37 min on 16 vCPUs (AMD EPYC)."]}}